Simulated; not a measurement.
{"material": "LaAlO₃/LaGaO₃ on LaGaO₃(001)", "family": "junctions of perovskite oxides", "design": {"substrate": "LaGaO3", "face": "001", "first": "LaAlO3", "second": "LaGaO3"}, "junction": "LaAlO₃/LaGaO₃ on LaGaO₃(001)", "structure": "perovskite", "substrate": "LaGaO₃", "face": "(001)", "method": {"program": "dft", "version": "0.2.0 for most permittivities and relaxations of superlattices", "settings": "PAW at 520 eV. Each layer is relaxed in r²SCAN as a strained bulk crystal. Its band edges are those of a dielectric-dependent hybrid, which is PBE0 with its share of exact exchange set once to the inverse of the layer's electronic permittivity in r²SCAN. r²SCAN adds the shifts from a finer k-mesh and from spin–orbit coupling. The potentials at the atoms of an r²SCAN superlattice line up the two layers, whose middles are held while the interfaces relax, and the barriers are the mean of its two interfaces'."}, "check_against_measurements": {"summary": "The barrier for holes was compared with five measured junctions (Schafranek et al., 2011; Treske et al., 2015; Baniecki et al., 2017; Kim et al., 2019; Hoffmann et al., 2026), which are too few for a verdict. Two of the five are photoemission values that their authors think 0.3 and 0.4 eV too small, and two more junctions were left out since laboratories disagree. Its mean error was 0.58 eV in a value, more than the measured values' mean size of 0.34 eV, and 0.43 eV in a change between two junctions, which beats predicting no change (0.73 eV) only through one of the five. Two barriers calculated as 1.1 eV were measured as 0.16 and 0.30 eV, and one calculated as −0.54 eV as 0.15 eV. HSE06, which hadn't been chosen beforehand, did better on the same five, with 0.37 eV in a value and 0.16 eV in a change. The barrier for electrons did worse than predicting no change, with a mean error of 1.2 eV on six junctions, whose values were derived from valence offsets and gaps, or from tunnelling fits that their authors call underestimates (Kim et al., 2017 and 2019; Cho et al., 2021). Alloys and the gaps are unchecked.", "properties": {"barrier for holes": {"bar": "missed, with too few cases, an error in a change of 0.43 eV, against a bar of 0.35 and 0.73 for predicting no change, and an error in a value of 0.58 eV, against a bar of 0.17", "least_change_taken_as_resolved": "0.75 eV"}}, "failed": {"barrier for electrons": "an error in a change of 0.83 eV, against a bar of 0.13 and 0.27 for predicting no change"}}, "warnings": "An alloy is one small ordered cell, the interfaces are undoped, and the atoms don't vibrate. Whether a layer could be grown, or would relax its strain, separate or take another structure, is untested. Each bulk layer keeps a centre of inversion, so a ferroelectric is calculated unpolarised. The superlattice's free planes can polarise. In five junctions with a titanate, barring their moves in the plane changed the r²SCAN line-up by up to 0.05 eV. Relaxed in the DFT code's r²SCAN, eleven alloys' lattice constants lay from 0.1% below to 0.8% above the interpolated ones, so an alloy's strains can be out by that much. Two B cations in equal amounts are in rock-salt order, whose gap may be far from a random alloy's. The layers share an AO plane at one interface and a BO₂ plane at the other, and the barriers are the mean of the two. Those planes leave no charge even where the cations' valences differ, so any electron gas is left out.", "definitions": "The barrier for electrons is the second layer's conduction edge less the first's, and that for holes is the first's valence edge less the second's. Of the four methods, the last is the result, and the only one that the check against measurements speaks of. The substrate only sets the lattice in the plane. Strain is positive under tension, against a lattice that in an alloy is interpolated linearly between calculated ones.", "barriers_from_the_first_layer_into_the_second_eV": {"r²SCAN": {"electrons": 0.232, "holes": 0.266}, "HSE06": {"electrons": 0.379, "holes": 0.251}, "dielectric-dependent hybrid": {"electrons": 0.287, "holes": 0.178}, "that hybrid with spin–orbit coupling": {"electrons": 0.286, "holes": 0.178}}, "calculated_alignment": "straddling (type I)", "layers": [{"material": "LaAlO₃", "is_an_ordered_model_of_an_alloy": false, "strains_along_the_cell_vectors_in_the_plane_percent": [2.72, 2.72], "principal_strains_in_the_plane_percent": [2.72, 2.72], "strain_along_the_growth_percent": -2.11, "mean_bonds_A": {"Al–O": 1.928}, "mean_B_O_B_angles_degrees": {"in the plane": 169.9, "across the plane": 164.6}, "electronic_permittivity_r2scan": 4.38, "share_of_exact_exchange": 0.228, "orbitals_of_the_edges_r2scan": {"valence": {"O 2p": 0.944, "La 5p": 0.006, "La 5d": 0.044, "La 4f": 0.005}, "conduction": {"O 2s": 0.05, "O 2p": 0.031, "La 5d": 0.881, "La 4f": 0.035}}, "gap_eV": {"r²SCAN": 3.905, "HSE06": 4.804, "dielectric-dependent hybrid": 5.356, "that hybrid with spin–orbit coupling": 5.358}, "structure_before_relaxing_A": {"symbols": ["O", "O", "O", "O", "O", "O", "O", "O", "O", "O", "O", "O", "Al", "Al", "Al", "Al", "La", "La", "La", "La"], "cell": [[5.509, 0.0, 0.0], [0.0, 5.509, 0.0], [0.0, 0.0, 7.462758]], "positions": [[1.239525, 1.514975, -0.186579], [3.994025, 1.239525, 0.186579], [1.514975, 4.269475, -0.186579], [4.269475, 3.994025, 0.186579], [0.275434, 0.0, 1.865689], [2.479066, 2.7545, 1.865689], [1.239525, 1.514975, 3.917958], [3.994025, 1.239525, 3.544799], [1.514975, 4.269475, 3.917958], [4.269475, 3.994025, 3.544799], [-0.275434, 0.0, 5.597068], [3.029934, 2.7545, 5.597068], [0.0, 0.0, 0.0], [2.7545, 2.7545, 0.0], [0.0, 0.0, 3.731379], [2.7545, 2.7545, 3.731379], [2.7545, 0.0, 1.865689], [0.0, 2.7545, 1.865689], [2.7545, 0.0, 5.597068], [0.0, 2.7545, 5.597068]]}, "structure_after_relaxing_A": {"symbols": ["O", "O", "O", "O", "O", "O", "O", "O", "O", "O", "O", "O", "Al", "Al", "Al", "Al", "La", "La", "La", "La"], "cell": [[5.509, 0.0, 0.0], [0.0, 5.509, 0.0], [0.0, 0.0, 7.424189]], "positions": [[1.377244, 1.377292, 7.25243], [4.131744, 1.377208, 0.171759], [1.377256, 4.131792, 7.25243], [4.131756, 4.131708, 0.171759], [0.251378, 3e-06, 1.856047], [2.503122, 2.754503, 1.856047], [1.377244, 1.377292, 3.883854], [4.131744, 1.377208, 3.540335], [1.377256, 4.131792, 3.883854], [4.131756, 4.131708, 3.540335], [5.257622, -3e-06, 5.568142], [3.005878, 2.754497, 5.568142], [0.0, 0.0, -0.0], [2.7545, 2.7545, -0.0], [0.0, 0.0, 3.712095], [2.7545, 2.7545, 3.712095], [2.750949, -1.9e-05, 1.856047], [0.003551, 2.754481, 1.856047], [2.758051, 1.9e-05, 5.568142], [-0.003551, 2.754519, 5.568142]]}}, {"material": "LaGaO₃", "is_an_ordered_model_of_an_alloy": false, "strains_along_the_cell_vectors_in_the_plane_percent": [0.0, 0.0], "principal_strains_in_the_plane_percent": [0.0, 0.0], "strain_along_the_growth_percent": -0.03, "mean_bonds_A": {"Ga–O": 1.98}, "mean_B_O_B_angles_degrees": {"in the plane": 159.9, "across the plane": 157.8}, "electronic_permittivity_r2scan": 4.63, "share_of_exact_exchange": 0.216, "orbitals_of_the_edges_r2scan": {"valence": {"O 2p": 0.931, "La 5p": 0.015, "La 5d": 0.041, "La 4f": 0.008}, "conduction": {"O 2s": 0.252, "O 2p": 0.09, "Ga 4s": 0.513, "La 5s": 0.013, "La 6s": 0.073, "La 5d": 0.049, "La 4f": 0.009}}, "gap_eV": {"r²SCAN": 4.402, "HSE06": 5.435, "dielectric-dependent hybrid": 5.822, "that hybrid with spin–orbit coupling": 5.822}, "structure_before_relaxing_A": {"symbols": ["O", "O", "O", "O", "O", "O", "O", "O", "O", "O", "O", "O", "Ga", "Ga", "Ga", "Ga", "La", "La", "La", "La"], "cell": [[5.509, 0.0, 0.0], [0.0, 5.509, 0.0], [0.0, 0.0, 7.79]], "positions": [[1.239525, 1.514975, -0.194773], [3.994025, 1.239525, 0.194773], [1.514975, 4.269475, -0.194773], [4.269475, 3.994025, 0.194773], [0.275418, 0.0, 1.9475], [2.479082, 2.7545, 1.9475], [1.239525, 1.514975, 4.089773], [3.994025, 1.239525, 3.700227], [1.514975, 4.269475, 4.089773], [4.269475, 3.994025, 3.700227], [-0.275418, 0.0, 5.8425], [3.029918, 2.7545, 5.8425], [0.0, 0.0, 0.0], [2.7545, 2.7545, 0.0], [0.0, 0.0, 3.895], [2.7545, 2.7545, 3.895], [2.7545, 0.0, 1.9475], [0.0, 2.7545, 1.9475], [2.7545, 0.0, 5.8425], [0.0, 2.7545, 5.8425]]}, "structure_after_relaxing_A": {"symbols": ["O", "O", "O", "O", "O", "O", "O", "O", "O", "O", "O", "O", "Ga", "Ga", "Ga", "Ga", "La", "La", "La", "La"], "cell": [[5.509, 0.0, 0.0], [0.0, 5.509, 0.0], [0.0, 0.0, 7.788001]], "positions": [[1.243878, 1.513764, 7.500747], [3.998378, 1.240736, 0.287254], [1.510622, 4.268264, 7.500747], [4.265122, 3.995236, 0.287254], [0.379071, 0.049131, 1.947], [2.375429, 2.803631, 1.947], [1.243878, 1.513764, 4.181254], [3.998378, 1.240736, 3.606747], [1.510622, 4.268264, 4.181254], [4.265122, 3.995236, 3.606747], [5.129929, -0.049131, 5.841001], [3.133571, 2.705369, 5.841001], [0.0, 0.0, 0.0], [2.7545, 2.7545, 0.0], [0.0, 0.0, 3.894], [2.7545, 2.7545, 3.894], [2.785178, -0.117727, 1.947], [-0.030678, 2.636773, 1.947], [2.723822, 0.117727, 5.841001], [0.030678, 2.872227, 5.841001]]}}], "superlattice": {"thicknesses_A": {"LaAlO₃": 20.4, "LaGaO₃": 25.3}, "atoms_held": [1, 3, 6, 8, 11, 14, 17, 20, 23, 26, 29, 31, 34, 36, 39, 42, 45, 48, 51, 53, 56, 59, 63, 66, 70, 73, 76, 79, 82, 85, 89, 92, 95, 98, 102, 105, 108, 111, 115, 118], "structure_before_relaxing_A": {"symbols": ["O", "O", "O", "O", "O", "O", "O", "O", "O", "O", "O", "O", "O", "O", "O", "O", "O", "O", "O", "O", "O", "O", "O", "O", "O", "O", "O", "O", "O", "O", "O", "O", "O", "Al", "Al", "Al", "Al", "Al", "Al", "Al", "Al", "Al", "Al", "Al", "La", "La", "La", "La", "La", "La", "La", "La", "La", "La", "La", "O", "O", "O", "O", "O", "O", "O", "O", "O", "O", "O", "O", "O", "O", "O", "O", "O", "O", "O", "O", "O", "O", "O", "O", "O", "O", "O", "O", "O", "O", "O", "O", "O", "O", "O", "O", "O", "O", "O", "Ga", "Ga", "Ga", "Ga", "Ga", "Ga", "Ga", "Ga", "Ga", "Ga", "Ga", "Ga", "Ga", "La", "La", "La", "La", "La", "La", "La", "La", "La", "La", "La", "La", "La"], "cell": [[5.509, 0.0, 0.0], [0.0, 5.509, 0.0], [0.0, 0.0, 45.727523]], "positions": [[1.377244, 1.377292, 45.555764], [1.377244, 1.377292, 7.25243], [1.377244, 1.377292, 14.676619], [4.131744, 1.377208, 7.595948], [4.131744, 1.377208, 15.020137], [1.377256, 4.131792, 45.555764], [1.377256, 4.131792, 7.25243], [1.377256, 4.131792, 14.676619], [4.131756, 4.131708, 7.595948], [4.131756, 4.131708, 15.020137], [0.251378, 3e-06, 1.856047], [0.251378, 3e-06, 9.280236], [0.251378, 3e-06, 16.704425], [2.503122, 2.754503, 1.856047], [2.503122, 2.754503, 9.280236], [2.503122, 2.754503, 16.704425], [1.377244, 1.377292, 3.883854], [1.377244, 1.377292, 11.308043], [1.377244, 1.377292, 18.732232], [4.131744, 1.377208, 3.540335], [4.131744, 1.377208, 10.964524], [4.131744, 1.377208, 18.388713], [1.377256, 4.131792, 3.883854], [1.377256, 4.131792, 11.308043], [1.377256, 4.131792, 18.732232], [4.131756, 4.131708, 3.540335], [4.131756, 4.131708, 10.964524], [4.131756, 4.131708, 18.388713], [5.257622, 5.508997, 5.568142], [5.257622, 5.508997, 12.992331], [3.005878, 2.754497, 5.568142], [3.005878, 2.754497, 12.992331], [3.005878, 2.754497, 20.41652], [0.0, 0.0, -0.0], [0.0, 0.0, 7.424189], [0.0, 0.0, 14.848378], [2.7545, 2.7545, 7.424189], [2.7545, 2.7545, 14.848378], [0.0, 0.0, 3.712095], [0.0, 0.0, 11.136284], [0.0, 0.0, 18.560473], [2.7545, 2.7545, 3.712095], [2.7545, 2.7545, 11.136284], [2.7545, 2.7545, 18.560473], [2.750949, 5.508981, 1.856047], [2.750949, 5.508981, 9.280236], [2.750949, 5.508981, 16.704425], [0.003551, 2.754481, 1.856047], [0.003551, 2.754481, 9.280236], [0.003551, 2.754481, 16.704425], [2.758051, 1.9e-05, 5.568142], [2.758051, 1.9e-05, 12.992331], [5.505449, 2.754519, 5.568142], [5.505449, 2.754519, 12.992331], [5.505449, 2.754519, 20.41652], [1.243878, 1.513764, 22.076266], [1.243878, 1.513764, 29.864267], [1.243878, 1.513764, 37.652268], [3.998378, 1.240736, 22.650774], [3.998378, 1.240736, 30.438775], [3.998378, 1.240736, 38.226776], [3.998378, 1.240736, 0.287254], [1.510622, 4.268264, 22.076266], [1.510622, 4.268264, 29.864267], [1.510622, 4.268264, 37.652268], [4.265122, 3.995236, 22.650774], [4.265122, 3.995236, 30.438775], [4.265122, 3.995236, 38.226776], [4.265122, 3.995236, 0.287254], [0.379071, 0.049131, 24.31052], [0.379071, 0.049131, 32.098521], [0.379071, 0.049131, 39.886522], [2.375429, 2.803631, 24.31052], [2.375429, 2.803631, 32.098521], [2.375429, 2.803631, 39.886522], [1.243878, 1.513764, 26.544774], [1.243878, 1.513764, 34.332775], [1.243878, 1.513764, 42.120776], [3.998378, 1.240736, 25.970267], [3.998378, 1.240736, 33.758268], [3.998378, 1.240736, 41.546269], [1.510622, 4.268264, 26.544774], [1.510622, 4.268264, 34.332775], [1.510622, 4.268264, 42.120776], [4.265122, 3.995236, 25.970267], [4.265122, 3.995236, 33.758268], [4.265122, 3.995236, 41.546269], [5.129929, 5.459869, 20.41652], [5.129929, 5.459869, 28.204521], [5.129929, 5.459869, 35.992522], [5.129929, 5.459869, 43.780523], [3.133571, 2.705369, 28.204521], [3.133571, 2.705369, 35.992522], [3.133571, 2.705369, 43.780523], [0.0, 0.0, 22.36352], [0.0, 0.0, 30.151521], [0.0, 0.0, 37.939522], [2.7545, 2.7545, 22.36352], [2.7545, 2.7545, 30.151521], [2.7545, 2.7545, 37.939522], [2.7545, 2.7545, 0.0], [0.0, 0.0, 26.25752], [0.0, 0.0, 34.045521], [0.0, 0.0, 41.833522], [2.7545, 2.7545, 26.25752], [2.7545, 2.7545, 34.045521], [2.7545, 2.7545, 41.833522], [2.785178, 5.391273, 24.31052], [2.785178, 5.391273, 32.098521], [2.785178, 5.391273, 39.886522], [5.478322, 2.636773, 24.31052], [5.478322, 2.636773, 32.098521], [5.478322, 2.636773, 39.886522], [2.723822, 0.117727, 20.41652], [2.723822, 0.117727, 28.204521], [2.723822, 0.117727, 35.992522], [2.723822, 0.117727, 43.780523], [0.030678, 2.872227, 28.204521], [0.030678, 2.872227, 35.992522], [0.030678, 2.872227, 43.780523]]}, "structure_after_relaxing_A": {"symbols": ["O", "O", "O", "O", "O", "O", "O", "O", "O", "O", "O", "O", "O", "O", "O", "O", "O", "O", "O", "O", "O", "O", "O", "O", "O", "O", "O", "O", "O", "O", "O", "O", "O", "Al", "Al", "Al", "Al", "Al", "Al", "Al", "Al", "Al", "Al", "Al", "La", "La", "La", "La", "La", "La", "La", "La", "La", "La", "La", "O", "O", "O", "O", "O", "O", "O", "O", "O", "O", "O", "O", "O", "O", "O", "O", "O", "O", "O", "O", "O", "O", "O", "O", "O", "O", "O", "O", "O", "O", "O", "O", "O", "O", "O", "O", "O", "O", "O", "Ga", "Ga", "Ga", "Ga", "Ga", "Ga", "Ga", "Ga", "Ga", "Ga", "Ga", "Ga", "Ga", "La", "La", "La", "La", "La", "La", "La", "La", "La", "La", "La", "La", "La"], "cell": [[5.509, 0.0, 0.0], [0.0, 5.509, 0.0], [0.0, 0.0, 45.727523]], "positions": [[1.3376, 1.37261, 45.449709], [1.377244, 1.377292, 7.25243], [1.376773, 1.380055, 14.672304], [4.131744, 1.377208, 7.595948], [4.132294, 1.380941, 15.023973], [1.359317, 4.179666, 45.452504], [1.377256, 4.131792, 7.25243], [1.377416, 4.134426, 14.672274], [4.131756, 4.131708, 7.595948], [4.130858, 4.135401, 15.023972], [0.294868, 0.005572, 1.839444], [0.251378, 3e-06, 9.280236], [0.2651, 0.001873, 16.706004], [2.452599, 2.754581, 1.871433], [2.503122, 2.754503, 9.280236], [2.488795, 2.756609, 16.705926], [1.385237, 1.372742, 3.90104], [1.377244, 1.377292, 11.308043], [1.384879, 1.374079, 18.757111], [4.140338, 1.390568, 3.51876], [4.131744, 1.377208, 10.964524], [4.147857, 1.397528, 18.365618], [1.370259, 4.129925, 3.899424], [1.377256, 4.131792, 11.308043], [1.368782, 4.128124, 18.757036], [4.12498, 4.144822, 3.5173], [4.131756, 4.131708, 10.964524], [4.114857, 4.152552, 18.365472], [5.248042, 5.512255, 5.564188], [5.257622, 5.508997, 12.992331], [3.015409, 2.758933, 5.566794], [3.005878, 2.754497, 12.992331], [3.065761, 2.729702, 20.414457], [-0.008582, 0.019589, -0.040379], [0.0, 0.0, 7.424189], [0.003102, 0.003073, 14.848286], [2.7545, 2.7545, 7.424189], [2.75164, 2.757777, 14.848303], [0.010018, 0.006166, 3.704528], [0.0, 0.0, 11.136284], [-0.008615, 0.012777, 18.55709], [2.747999, 2.761015, 3.718953], [2.7545, 2.7545, 11.136284], [2.762842, 2.767538, 18.557193], [2.759426, 5.526214, 1.84265], [2.750949, 5.508981, 9.280236], [2.753926, 5.517907, 16.704088], [-0.008379, 2.768866, 1.841687], [0.003551, 2.754481, 9.280236], [0.001698, 2.763256, 16.70409], [2.758736, 0.000296, 5.567824], [2.758051, 1.9e-05, 12.992331], [5.507027, 2.754854, 5.567598], [5.505449, 2.754519, 12.992331], [5.517191, 2.807229, 20.431089], [1.222761, 1.520548, 22.111106], [1.243878, 1.513764, 29.864267], [1.238915, 1.515666, 37.655093], [3.974837, 1.204061, 22.615364], [3.998378, 1.240736, 30.438775], [3.99213, 1.231261, 38.228133], [4.155972, 1.358272, 0.184969], [1.530051, 4.274385, 22.110016], [1.510622, 4.268264, 29.864267], [1.514925, 4.270063, 37.654723], [4.286914, 3.959321, 22.616107], [4.265122, 3.995236, 30.438775], [4.269676, 3.985344, 38.22793], [4.1614, 4.165347, 0.187052], [0.364521, 0.040076, 24.312725], [0.379071, 0.049131, 32.098521], [0.371606, 0.044605, 39.889664], [2.389286, 2.795117, 24.312883], [2.375429, 2.803631, 32.098521], [2.380775, 2.798773, 39.886455], [1.236056, 1.51475, 26.540394], [1.243878, 1.513764, 34.332775], [1.230896, 1.516099, 42.109266], [3.989557, 1.223536, 25.971983], [3.998378, 1.240736, 33.758268], [3.981633, 1.215683, 41.568136], [1.518262, 4.269144, 26.540685], [1.510622, 4.268264, 34.332775], [1.51918, 4.270579, 42.111753], [4.273834, 3.978048, 25.972074], [4.265122, 3.995236, 33.758268], [4.278625, 3.973112, 41.568039], [5.196697, 5.483389, 20.414262], [5.13085, 5.454935, 28.204675], [5.129929, 5.459869, 35.992522], [5.165555, 5.48063, 43.800839], [3.132675, 2.700352, 28.204619], [3.133571, 2.705369, 35.992522], [3.103942, 2.722467, 43.764277], [0.008869, -0.018731, 22.359693], [0.0, 0.0, 30.151521], [-0.001394, -0.004219, 37.942073], [2.746446, 2.73551, 22.359871], [2.7545, 2.7545, 30.151521], [2.755164, 2.750743, 37.938879], [2.761805, 2.776019, -0.043272], [-0.002629, -0.007907, 26.258103], [0.0, 0.0, 34.045521], [0.002088, -0.011223, 41.849179], [2.757231, 2.746613, 26.258106], [2.7545, 2.7545, 34.045521], [2.746827, 2.743279, 41.829383], [2.781247, 5.37335, 24.308019], [2.785178, 5.391273, 32.098521], [2.781602, 5.382067, 39.89056], [5.48322, 2.619133, 24.308194], [5.478322, 2.636773, 32.098521], [5.47747, 2.625779, 39.891339], [2.748847, 0.052196, 20.430991], [2.723464, 0.116759, 28.20413], [2.723822, 0.117727, 35.992522], [2.739613, 0.073243, 43.781613], [0.031079, 2.871319, 28.204193], [0.030678, 2.872227, 35.992522], [0.018986, 2.826943, 43.78214]]}}, "run_times": ["r²SCAN relaxation of a strained layer in the DFT code, 2 runs (20 atoms): 28 s each on 16 vCPUs (Intel Xeon).", "r²SCAN bands and permittivity of a strained layer in the DFT code (20 atoms): 55 s on 16 vCPUs (AMD EPYC).", "r²SCAN, HSE06, dielectric-dependent hybrid and spin–orbit levels of a strained layer in the DFT code, 2 runs (20 atoms): 97 to 123 s each on 16 vCPUs (AMD EPYC).", "r²SCAN relaxation of a strained layer in the DFT code, 2 runs (20 atoms): 37 s each on 16 vCPUs (AMD EPYC).", "r²SCAN bands and permittivity of a strained layer in the DFT code (20 atoms): 237 s on 16 vCPUs (AMD EPYC).", "r²SCAN relaxation of the superlattice (120 atoms): 268 s on 16 vCPUs (Intel Xeon)."]}